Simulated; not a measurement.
{"formula": "C14H15ClCuN2O7", "space_group": "P-1", "property": "magnetic ground state among collinear orders", "method": {"name": "r²SCAN+rVV10", "program": "dft", "known_error": "On insulators without a U in our tests, it told rightly whether a magnet has a net moment or is an antiferromagnet in 124 of 135, missed measured ordered moments by 0.4 μB on average, and gave an order to 9 of 22 that really have none. Its competing phases and elements may have used any of our builds. Put on one zero, their energies agreed within 0.13 meV per atom in nine of ten, but about one magnetic run in fifty ended in another state."}, "notes": ["The moments are spins alone, and a site's is that within a sphere whose radius is about 0.4 of its atom's shortest bond.", "A label such as N1 counts that element's sites, in the structure's order.", "r²SCAN binds monovalent Cu in oxides too weakly against divalent Cu and the metal, by about 0.1 eV for each Cu atom in our test against measurement. So it makes Cu₂O unstable against CuO and Cu, though the real one is stable. r²SCAN binds monovalent Cu in halides too weakly against divalent Cu and the metal, by 0.3 to 0.5 eV for each Cu atom in our tests against measurement. So it makes the real CuCl, CuBr and CuI unstable, and halides with less Cu too stable.", "Without a U, the gap in r²SCAN+rVV10 of a compound with moments on an open d shell can be several times too narrow."], "caution": "Some of these results are doubtful; see the notes after them.", "structure": {"cell": {"a": 7.659, "b": 8.895, "c": 11.289, "alpha": 83.29, "beta": 79.71, "gamma": 81.35}, "sites": [["N", "2i", 0.0766, 0.3499, 0.3833], ["N", "2i", 0.095, 0.3594, 0.8681], ["H", "2i", 0.0255, 0.8297, 0.1432], ["H", "2i", 0.0869, 0.7627, 0.7952], ["H", "2i", 0.1448, 0.8288, 0.369], ["H", "2i", 0.1591, -0.0005, 0.996], ["H", "2i", 0.256, 0.6383, 0.9557], ["H", "2i", 0.3012, 0.5582, 0.4478], ["H", "2i", 0.3223, 0.3899, 0.6319], ["H", "2i", 0.3262, 0.6627, 0.5664], ["H", "2i", 0.3409, 0.3011, 0.3069], ["H", "2i", 0.3529, 0.5927, 0.8078], ["H", "2i", 0.4072, 0.09, 0.4635], ["H", "2i", 0.4144, 0.3856, 0.0289], ["H", "2i", 0.412, 0.9038, 0.7927], ["H", "2i", 0.4334, 0.1536, 0.6666], ["H", "2i", 0.4597, 0.7432, 0.2794], ["Cu", "2i", 0.0207, 0.5059, 0.2535], ["C", "2i", 0.0342, 0.8027, 0.4392], ["C", "2i", 0.0594, 0.685, 0.5298], ["C", "2i", 0.0749, 0.2114, 0.8969], ["C", "2i", 0.1358, 0.1168, 0.5614], ["C", "2i", 0.1751, 0.1187, 0.9739], ["C", "2i", 0.1769, 0.9974, 0.6624], ["C", "2i", 0.2153, 0.4205, 0.914], ["C", "2i", 0.2384, 0.5917, 0.5375], ["C", "2i", 0.2336, 0.5854, 0.8777], ["C", "2i", 0.2387, 0.2681, 0.3807], ["C", "2i", 0.2736, 0.1515, 0.4682], ["C", "2i", 0.2996, 0.1812, 0.0227], ["C", "2i", 0.3206, 0.3334, 0.9915], ["C", "2i", 0.404, 0.0857, 0.1106], ["O", "2i", 0.0555, 0.9257, 0.7189], ["O", "2i", 0.0761, 0.6568, 0.835], ["O", "2i", 0.2108, 0.4626, 0.621], ["O", "2i", 0.3379, 0.9815, 0.6815], ["O", "2i", 0.376, 0.9565, 0.1493], ["O", "2i", 0.4754, 0.2542, 0.6546], ["O", "2i", 0.4736, 0.8423, 0.8596], ["Cl", "2i", 0.2907, 0.5859, 0.202]], "relaxed_in": "r²SCAN+rVV10", "starting_structure": "a measured one from the Crystallography Open Database"}, "values": {"magnetic_order": "ferromagnetic", "kind_of_order_is_decided_in_this_method": false, "net_moment_μB_per_formula_unit": 1.0, "magnetisation_T": 0.031, "site_moments_μB": {"N1": 0.06, "N2": 0.06, "Cu": 0.64, "Cl": 0.08}, "list_of_orders": [{"order": "spins opposed in none of the Cu–Cu pairs at 5.51 Å, none at 5.80 Å, all at 7.66 Å and none at 8.89 Å", "energy_meV_per_magnetic_atom": -0.1}, {"order": "spins opposed in none of the Cu–Cu pairs at 5.51 Å, none at 5.80 Å, all at 7.66 Å and all at 8.89 Å", "energy_meV_per_magnetic_atom": -0.1}, {"order": "spins opposed in none of the Cu–Cu pairs at 5.51 Å, all at 5.80 Å, all at 7.66 Å and all at 8.89 Å", "energy_meV_per_magnetic_atom": 0.0}, {"order": "spins opposed in none of the Cu–Cu pairs at 5.51 Å, all at 5.80 Å, all at 7.66 Å and none at 8.89 Å", "energy_meV_per_magnetic_atom": 0.0}, {"order": "spins opposed in all of the Cu–Cu pairs at 5.51 Å, none at 5.80 Å, all at 7.66 Å and all at 8.89 Å", "energy_meV_per_magnetic_atom": 0.0}, {"order": "parallel spins", "energy_meV_per_magnetic_atom": 0}]}, "ground_state": {"method": "r²SCAN+rVV10", "program": "dft", "energy_above_hull_meV_per_atom": 201}, "notes_on_the_results": {"notes": ["By their coarse meshes of k-points, the list's energies can be several meV off.", "The lowest orders that were compared lie within 1 meV per magnetic atom of each other, so in this method the crystal would order only below about 10 K, if at all, unless other pairs of spins couple more strongly.", "Its volume ends 5% smaller than in the measured structure from which it began. The calculation leaves out thermal and zero-point expansion.", "The magnetic order is undecided, since the lowest states are too close to rank with confidence. One of them has opposed spins and no net moment, and the values are for another.", "This is the lowest state found from 17 collinear starts. The list's distances and energies, per Cu, are from rougher runs with fewer k-points, on the structure relaxed from parallel spins. The differences below zero are too small for those runs to tell, and the lowest had no final run. The list leaves out further states, from 0.0 up."]}}